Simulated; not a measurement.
{"formula": "MnPd6Zn3", "space_group": "P2_1/m", "property": "electric field gradients and quadrupole couplings", "method": {"name": "r²SCAN", "program": "our DFT code", "known_error": "In our tests on 74 crystals, none a known magnet or with a U, 83 quadrupole couplings lay typically 10% from the measured ones, but small ones can be far off, and in four salts with nearly degenerate d orbitals Fe's Mössbauer splittings were mostly 1.6 to 3 times too large."}, "notes": ["The gradients are for atoms at rest. Vzz is the tensor's principal value of largest size. A coupling is the size of eQVzz/h, for the isotope's tabulated quadrupole moment Q (Stone, IAEA, INDC(NDS)-0833, 2021). A site's number counts its element's sites in the structure's order.", "The gradients are those of the magnetic state, whose order, uneven filling of the orbitals or slight distortion can give a site a gradient or an asymmetry that the structure's symmetry forbids. Where it makes a site's atoms differ, the largest is given. An NQR line leaves out the hyperfine field of that order, which would split it.", "The remaining notes are on the crystal's structure and ground state.", "r²SCAN can give a metal moments that are too large, or that the real one lacks, and can choose the wrong order."], "caution": "Some of these results are doubtful; see the notes after them.", "structure": {"cell": {"a": 8.012, "b": 4.079, "c": 8.86, "beta": 97.66}, "sites": [["Mn", "2e", 0.0538, 0.25, 0.3956], ["Pd", "2e", 0.1663, 0.25, 0.7094], ["Pd", "2e", 0.3684, 0.25, 0.3101], ["Pd", "2e", 0.5403, 0.25, 0.8991], ["Pd", "2e", 0.7378, 0.25, 0.4862], ["Pd", "2e", 0.85, 0.25, 0.789], ["Pd", "2e", 0.936, 0.25, 0.0954], ["Zn", "2e", 0.2449, 0.25, 0.0197], ["Zn", "2e", 0.4517, 0.25, 0.6031], ["Zn", "2e", 0.6489, 0.25, 0.191]], "relaxed_in": "r²SCAN", "starting_structure": "a calculated one from the Alexandria database"}, "values": {"sites": {"Mn": {"Vzz_1e21_V_per_m2": -0.47, "asymmetry": 0.41, "Vzz_axis": "at 47° to its shortest bond (to Pd)", "isotope": "55Mn", "quadrupole_coupling_size_MHz": 3.78, "highest_NQR_line_MHz": 1.1}, "Pd1": {"Vzz_1e21_V_per_m2": 4.93, "asymmetry": 0.47, "isotope": "105Pd", "quadrupole_coupling_size_MHz": 78.6, "highest_NQR_line_MHz": 22.7}, "Pd2": {"Vzz_1e21_V_per_m2": -3.89, "asymmetry": 0.38, "isotope": "105Pd", "quadrupole_coupling_size_MHz": 62.0, "highest_NQR_line_MHz": 18.1}, "Pd3": {"Vzz_1e21_V_per_m2": 4.38, "asymmetry": 0.5, "isotope": "105Pd", "quadrupole_coupling_size_MHz": 70.0, "highest_NQR_line_MHz": 20.1}, "Pd4": {"Vzz_1e21_V_per_m2": 4.26, "asymmetry": 0.65, "isotope": "105Pd", "quadrupole_coupling_size_MHz": 67.9, "highest_NQR_line_MHz": 19.0}, "Pd5": {"Vzz_1e21_V_per_m2": -2.96, "asymmetry": 0.36, "isotope": "105Pd", "quadrupole_coupling_size_MHz": 47.3, "highest_NQR_line_MHz": 13.9}, "Pd6": {"Vzz_1e21_V_per_m2": 3.46, "asymmetry": 0.56, "isotope": "105Pd", "quadrupole_coupling_size_MHz": 55.2, "highest_NQR_line_MHz": 15.7}, "Zn1": {"Vzz_1e21_V_per_m2": 0.98, "asymmetry": 0.85, "isotope": "67Zn", "quadrupole_coupling_size_MHz": 2.88, "highest_NQR_line_MHz": 0.781}, "Zn2": {"Vzz_1e21_V_per_m2": -1.41, "asymmetry": 0.72, "isotope": "67Zn", "quadrupole_coupling_size_MHz": 4.15, "highest_NQR_line_MHz": 1.15}, "Zn3": {"Vzz_1e21_V_per_m2": -1.45, "asymmetry": 0.16, "isotope": "67Zn", "quadrupole_coupling_size_MHz": 4.29, "highest_NQR_line_MHz": 1.28}}}, "ground_state": {"method": "r²SCAN", "program": "our DFT code", "energy_above_hull_meV_per_atom": 6, "magnetic_order": "antiferromagnetic"}, "notes_on_the_results": {"notes": ["By Löwdin's projections, Mn's d orbitals hold 5.40 electrons, and dxy + dx²−y² − (dxz + dyz)/2 − dz² is 0.00, with z along the axis of Vzz. These counts move charge from anions to cations, so they compare only between sites with like neighbours, and to about 0.03 electron. A positive imbalance makes Vzz more positive, but uneven p orbitals, which aren't counted, often outweigh it.", "The gradient at Pd1, Pd2, Pd3, Pd4, Pd5 and Pd6 is what is left of large parts that cancel. In our repeats of gradients over 0.3 × 10²¹ V/m² that passed our other checks, our DFT code's and VASP's sizes differed by over a quarter at 3 of 36 sites of Pd and 12 of 55 of Pt.", "At Pd1, Pd2, Pd3, Pd4, Pd5, Pd6, Zn1, Zn2 and Zn3, a coarser mesh of k-points may change the gradient by up to a quarter, or by 0.04 × 10²¹ V/m² where it is small.", "Where the asymmetry is near 1, Vzz's sign and axis say little."]}, "run_times": {"this_property": ["Our DFT code, r²SCAN single point with electric field gradients, 2 runs (20 atoms, spin-polarised): 5.7 min (320 k-points) and 6.0 min (616 k-points) on 16 vCPUs.", "Our DFT code, r²SCAN single point (20 atoms, 320 k-points, spin-polarised): 3.9 min on 16 vCPUs (Intel Xeon).", "Together these used 4.1 vCPU-hours."]}}